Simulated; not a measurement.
{"formula": "Cr2SeS3", "space_group": "P3m1", "property": "infrared spectrum", "method": {"name": "r²SCAN+rVV10, from the harmonic vibrations at Γ and the Born charges, with those charges from Berry phases, and with the electronic permittivity in PBEsol+U (U = 2.8 eV on Cr)", "program": "dft", "known_error": "In our tests of r²SCAN on 200 measured infrared and Raman lines of 41 crystals, half of the frequencies were within 1.6% and nine in ten within 7%, soft ones worst, but no intensity was compared with a measurement; none of those tests was on a magnet."}, "notes": ["By symmetry, the optical modes are 5A1 + 5E, seen in both Raman and infrared spectra.", "Only a few kinds of bond are examined in naming a mode's motion, so it may also stretch others.", "The magnetic order has less symmetry than the atoms, and the modes are averaged over its domains, so any splitting that it causes is left out.", "The lines are at their harmonic, transverse frequencies. Stability away from Γ wasn't calculated. Intensities are areas, averaged over directions and for a mole of the formula as it's written. A relative one has the largest as 100. Brackets give the direction of the field that is absorbed. Only the main shares of the kinetic energy are given.", "The remaining notes are on the crystal's structure and ground state.", "Without a U, the gap in r²SCAN+rVV10 of a compound with moments on an open d shell can be several times too narrow.", "r²SCAN+rVV10 can choose the wrong magnetic order, or give one to a crystal that really has none."], "caution": "Some of these results are doubtful; see the notes after them.", "values": {"infrared_active_lines": 10, "strongest_line_cm-1": null}, "structure": {"cell": {"a": 3.165, "c": 12.323}, "sites": [["Cr", "1a", 0, 0, 0], ["Cr", "1a", 0, 0, 0.4839], ["Se", "1b", "1/3", "2/3", 0.6163], ["S", "1b", "1/3", "2/3", 0.3693], ["S", "1c", "2/3", "1/3", 0.117], ["S", "1c", "2/3", "1/3", 0.883]], "relaxed_in": "r²SCAN+rVV10", "starting_structure": "a calculated one from the Open Quantum Materials Database"}, "ground_state": {"method": "r²SCAN+rVV10", "program": "dft", "energy_above_hull_meV_per_atom": 227, "magnetic_order": "antiferromagnetic"}, "notes_on_the_results": {"notes": ["HSE06 gave no electronic permittivity. The response to a field didn't converge with the k-points of our usual mesh, and no finer one was run. So PBEsol stood in for HSE06, with a U of 2.8 eV on Cr. In our tests PBEsol+U's value was 8 to 34% above HSE06's in seven magnets, and 81% in one with a narrow gap, so it doesn't compare well with another crystal's in HSE06. In PBEsol+U the least direct gap is only 0.28 eV, under our limit of 0.3 eV, below which the response to a field may not be converged. So the spectrum's numbers are only as calculated, and none but the number of lines counts as a value.", "The second strongest line, at 363 cm⁻¹, is 96% as strong as the strongest, so a small error could make them change places.", "The Born charges, as means over directions and each element's atoms, are −1.39 for Cr, 0.95 for Se and 0.61 for S. A line's dipole needn't follow from the mean Born charges, since their principal values run from −2.09 to −0.24 for Cr, from 0.18 to 1.34 for Se and from 0.00 to 0.95 for S.", "The remaining notes are on the crystal's structure and ground state.", "A non-collinear magnetic order, of which none was calculated, is likely to be lower.", "In its magnetic order, a distortion strains the crystal by up to 0.5%, which is averaged out in the structure that is given."]}, "run_times": {"this_property": ["r²SCAN+rVV10 finite-difference Γ-point phonons with their ground state (24 atoms, 100 k-points, spin-polarised): 31 min on 16 vCPUs (AMD EPYC).", "r²SCAN+rVV10 single point with Berry-phase polarisation, 37 runs (24 atoms, 126 k-points, spin-polarised): 30 s to 2.1 min each on 16 vCPUs (AMD EPYC), summing to 52 min.", "HSE06 single point (24 atoms, 24 k-points, spin-polarised): 1.9 min on 16 vCPUs (AMD EPYC).", "HSE06 DFPT permittivity and Born charges with their ground state (24 atoms, 24 k-points, spin-polarised): 2.6 h on 32 vCPUs (AMD EPYC).", "PBEsol+U single point, 14 runs (24 atoms, spin-polarised): from 14 s (18 k-points, light settings) to 71 s (24 k-points) on 4 vCPUs, summing to 9.6 min.", "PBEsol+U single point (24 atoms, 100 k-points, spin-polarised): 37 s on 16 vCPUs (AMD EPYC).", "PBEsol+U search for the lowest filling of the orbitals, 2 runs (24 atoms, 8 k-points, spin-polarised, light settings): 24 to 40 s each on 4 vCPUs (AMD EPYC).", "PBEsol+U single point with band energies, 3 runs (24 atoms, 100 k-points, spin-polarised): from 48 s (bands at 64 k-points) to 83 s (bands at 115 k-points) on 16 vCPUs (AMD EPYC), summing to 3.1 min.", "PBEsol+U DFPT permittivity and Born charges with their ground state (24 atoms, 100 k-points, 320-point k-mesh for the density and further k-points of its own for the field's response, spin-polarised): 7.4 min on 32 vCPUs (Intel Xeon).", "Together these used 113 vCPU-hours."]}}